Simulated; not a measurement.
{"formula": "SrEuTiO4", "space_group": "I4mm", "property": "altermagnetism and spin splitting", "method": {"name": "r²SCAN", "program": "dft", "known_error": "Its classing of a given order agreed with a second analysis for all 137 antiferromagnets in our tests, so it is as sure as the calculated order and structure."}, "notes": ["These values belong to the calculated collinear order, which may well not be the real one, and another order would have others.", "In the calculated order, spins are opposed in all of the Eu–Eu pairs at 3.89 Å and in none at 5.50 Å. The real crystal's pattern can be another.", "The remaining notes are on the crystal's structure and ground state.", "r²SCAN can make the volume of a compound of divalent Eu 5% too small.", "r²SCAN puts europium's filled 4f states too high, so the real gap may be much wider than r²SCAN's.", "r²SCAN can choose the wrong magnetic order, or give one to a crystal that really has none."], "values": {"is_altermagnet": false, "largest_spin_moment_within_a_sphere_μB": 6.57}, "structure": {"cell": {"a": 3.887, "c": 12.443}, "sites": [["Sr", "2a", 0, 0, 0], ["Eu", "2a", 0, 0, 0.2885], ["Ti", "2a", 0, 0, 0.6454], ["O", "2a", 0, 0, 0.4841], ["O", "2a", 0, 0, 0.8057], ["O", "4b", 0, 0.5, 0.1475]], "relaxed_in": "r²SCAN", "starting_structure": "a calculated one, made by putting other elements into a structure from the Materials Project or the Crystallography Open Database and relaxing it with the learned potential PET-OMat"}, "ground_state": {"method": "r²SCAN", "program": "dft", "energy_above_hull_meV_per_atom": 0, "magnetic_order": "antiferromagnetic"}, "notes_on_the_results": {"notes": ["It isn't an altermagnet, since a translation takes one spin's atoms to the other's, which makes the two spins' bands the same at every k-point. None of the orders that were searched is one."]}}